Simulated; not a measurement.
{"formula": "C10H14Cl3NO5", "space_group": "P2_1", "property": "band gap", "method": {"name": "HSE06, without phonons or spin–orbit coupling, but for the values that name the coupling", "program": "dft", "known_error": "In our tests on crystals of molecules or rare-gas atoms, HSE06's gap was 2 to 4.6 eV narrower than our G₀W₀'s and 3.8 narrower than one measured band gap, though 0.3 above one edge of absorption."}, "notes": ["Coordinates of k are in the reciprocal axes of the conventional cell."], "values": {"band_gap_eV": 4.89, "gap_type": "direct", "valence_top_at": "zone-boundary point k = (0.5, 0, 0)", "conduction_bottom_at": "zone-boundary point k = (0.5, 0, 0)", "least_direct_gap_eV": 4.89, "band_gap_with_spin_orbit_eV": 4.89}, "structure": {"cell": {"a": 5.78, "b": 12.593, "c": 9.347, "beta": 104.82}, "sites": [["C", "2a", 0.0251, 0, 0.2466], ["C", "2a", 0.2656, 0.6899, 0.3345], ["C", "2a", 0.2783, 0.5132, 0.218], ["C", "2a", 0.3136, 0.2604, 0.5665], ["C", "2a", 0.3204, 0.5749, 0.3638], ["C", "2a", 0.3421, 0.8802, 0.3239], ["C", "2a", 0.4144, 0.8935, 0.7641], ["C", "2a", 0.4239, 0.7699, 0.363], ["C", "2a", 0.4215, 0.7941, 0.8686], ["C", "2a", 0.4353, 0.5491, 0.1194], ["H", "2a", 0.0782, 0.0294, 0.15], ["H", "2a", 0.1006, 0.0505, 0.3418], ["H", "2a", 0.0871, 0.5137, 0.1625], ["H", "2a", 0.0787, 0.7075, 0.2835], ["H", "2a", 0.0918, 0.9224, 0.6216], ["H", "2a", 0.1682, 0.4965, 0.7736], ["H", "2a", 0.2115, 0.3045, 0.6303], ["H", "2a", 0.2141, 0.8059, 0.5916], ["H", "2a", 0.2688, 0.4984, 0.5329], ["H", "2a", 0.2515, 0.1785, 0.5568], ["H", "2a", 0.272, 0.2961, 0.4559], ["H", "2a", 0.3519, 0.5352, 0.0026], ["H", "2a", 0.4913, 0.6317, 0.1361], ["H", "2a", 0.5062, 0.5626, 0.4255], ["O", "2a", 0.1058, 0.8923, 0.2778], ["O", "2a", 0.1651, 0.5333, 0.4469], ["O", "2a", 0.348, 0.4047, 0.2476], ["O", "2a", 0.3553, 0.9843, 0.8329], ["O", "2a", 0.4793, 0.9551, 0.3308], ["N", "2a", 0.246, 0.8822, 0.625], ["Cl", "2a", 0.1381, 0.7777, 0.9063], ["Cl", "2a", 0.3567, 0.3134, 0.9609], ["Cl", "2a", 0.4944, 0.6779, 0.78]], "relaxed_in": "r²SCAN+rVV10", "starting_structure": "a measured one from the Crystallography Open Database"}, "ground_state": {"method": "r²SCAN+rVV10", "program": "dft", "energy_above_hull_meV_per_atom": 300, "band_gap_eV": 3.7, "magnetic_order": "none"}, "notes_on_the_results": {"notes": ["Spin–orbit coupling doesn't change the gap in r²SCAN on this structure, and so is taken not to change HSE06's."]}, "run_times": {"this_property": ["HSE06 single point with band energies (66 atoms, 8 k-points, bands at 5 k-points): 44 s on 32 vCPUs (Intel Xeon).", "r²SCAN single point, 2 runs (66 atoms): 13 s (20 k-points) and 36 s (60 k-points) on 16 vCPUs (Intel Xeon).", "r²SCAN single point with band energies, 3 runs (66 atoms, 20 k-points): from 31 s (bands at 19 k-points) to 62 s (bands at 64 k-points) on 16 vCPUs (Intel Xeon), summing to 2.2 min.", "r²SCAN+SOC single point with band energies (66 atoms, 20 k-points, with a search for the band edges over many further k-points): 4.6 min on 16 vCPUs (Intel Xeon).", "Together these used 2.4 vCPU-hours.", "Of these, the runs added for a study of the band edges with spin–orbit coupling (methods run: r²SCAN, r²SCAN+SOC) used 2.0 vCPU-hours.", "A calculation may also rest on runs that weren't added for it."]}}